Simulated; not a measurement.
{"formula": "As2TeSe2", "space_group": "C2/m", "property": "point defect", "of": {"defect": "Te vacancy"}, "method": {"name": "r²SCAN+rVV10 supercell at one k-point, searched from several starting structures in PBEsol, corrected for its size, and set against HSE06's band edges, with the energies from a larger supercell of 100 atoms at four k-points", "program": "VASP 6.6.1, with our DFT code for the band edges and the permittivity, and pydefect 0.10.1 for the correction", "known_error": "Seven anion vacancies' levels were 0.6 eV from measured ones on average; formation energies were 0.5 eV off for Schottky and Frenkel pairs, nearly all in halides, and a like calculation of neutral oxygen vacancies was 0.8 eV off; those tests had no larger supercell."}, "notes": ["Charges from +2 to 0 were calculated, in a supercell of 50 atoms whose images lie 9.5 Å apart. There, at one mean-value k-point, away from Γ, VASP relaxed seven defect structures with PBEsol, and then, with r²SCAN+rVV10, the best at each charge that the defect held. A relaxation stops, often at its first step in the second functional, once it is predicted to gain under 4 meV more in the first or 8 meV in the second, and that gain is counted. One that runs out of steps may have up to 50 meV left. The size correction (after Kumagai and Oba) uses a static permittivity of 16 to 173 by axis.", "Only the nearest neighbours are listed, so longer bonds may be left out.", "The remaining notes are on the crystal's structure and ground state.", "Without spin–orbit coupling, a narrow gap in r²SCAN+rVV10 of a compound of Sb, Te, Hg or Tl can be too wide as well as too narrow."], "caution": "Some of these results are doubtful; see the notes after them.", "structure": {"cell": {"a": 14.327, "b": 3.842, "c": 9.507, "beta": 94.86}, "sites": [["As", "4i", 0.1178, 0, 0.4333], ["As", "4i", 0.2952, 0, 0.8632], ["Te", "4i", 0.4738, 0, 0.7213], ["Se", "4i", 0.1373, 0, 0.9653], ["Se", "4i", 0.2662, 0, 0.3298]], "relaxed_in": "r²SCAN+rVV10", "starting_structure": "a calculated one, made by putting other elements into a structure from the Materials Project or the Crystallography Open Database and relaxing it with the learned potential PET-OMat"}, "values": {"host_band_gap_eV": 1.0, "stable_charges": [2, 0], "further_charges_may_be_stable": true, "transition_levels": [{"charges": "+2/0", "above_valence_band_eV": 0.44, "below_conduction_band_eV": 0.56}], "formation_energy_with_fermi_level_at_valence_band_top_eV": {"+2": 0.47, "+1": 1.05, "0": 1.35}, "formation_energy_with_fermi_level_in_mid_gap_eV": 1.35, "growth_for_these_energies": {"favours_the_defect": "most", "chemical_potentials_from_elements_at_0_K_eV": {"Te": -0.01}, "in_equilibrium_with": ["elemental As", "solid As₂Te₃ from the Materials Project"]}, "opposite_growth": {"chemical_potentials_from_elements_at_0_K_eV": {"Te": 0.0}, "in_equilibrium_with": ["elemental Te"], "adds_to_formation_energy_eV": 0.01}}, "ground_state": {"method": "r²SCAN+rVV10", "program": "our DFT code", "energy_above_hull_meV_per_atom": 2, "magnetic_order": "none"}, "notes_on_the_results": {"notes": ["From another starting structure this defect rearranged the whole cell, so a lower form exists, its energies are upper limits, and its levels may be wrong. But that is only a suspicion, since that run was in the first supercell, whose crystal had moved, and may have been on another site.", "Aligned by the mean electrostatic potential, HSE06's valence-band top lies 0.13 eV below r²SCAN+rVV10's, and its conduction-band bottom 0.15 eV above r²SCAN+rVV10's, whose gap is 0.71 eV with the supercell's settings. These values leave out spin–orbit coupling, which narrows the ground state's gap by 0.06 eV. Unless it is said below, a deep level stays put while those edges move, so its depth changes by that edge's shift.", "With r²SCAN+rVV10, VASP also relaxed the states that the first supercell counted, and that come within 1 eV of being stable, in a larger supercell, of 100 atoms whose images lie 14.3 Å apart, and corrected them likewise. That changed their energies by +0.18 eV at +2, +0.14 eV at +1 and +0.30 eV at 0. Those relaxations had one k-point, and the energies are from a last single point on a shifted 2×2×2 mesh, which is four k-points. In the first supercell the perfect crystal's atoms relaxed by 0.18 Å (root mean square) from the structure that gives its band edges, and in the larger by only 0.01 Å. So the first move is taken to be an artefact of that cell's one k-point, and those changes include undoing it. The search for the defect's site and structures, and for the charges that it holds, was made in the first cell, so a lower site or state may have been missed, and the bond lengths that are given here are rough. The results include those changes, while the structures and the energy of any state that wasn't run there are the first cell's. Counting from the valence-band top, the first cell alone gave (+2/0) at 0.38 eV. A still larger cell might move the formation energy by up to as much again, either way.", "The structure changes from the first supercell to the larger, by about 0.3 Å at a charge of +2, 0.4 Å at a charge of +1 and 0.3 Å at a charge of 0. That is partly because the crystal's own move is undone. The energy at such a charge is the larger cell's, while any structure that is described for it is the first cell's, which a larger crystal may not have.", "The level (+2/0) takes more than one electron at once (negative U), and there the charge +1 lies 0.15 eV higher.", "At a charge of +2, one As atom nearby moves 1.0 Å away from the site, and then has 2 Se at 2.37 to 2.52 Å and 1 Te at 2.73 Å, while one other As atom moves 1.0 Å away from the site. At a charge of 0, its 3 nearest As (at first 2.69 to 2.99 Å away) move by up to 0.8 Å outwards and 0.6 Å inwards.", "These energies put the crystal 2 meV per atom above its competing phases of other formulas, which is within the functional's error, so it is taken as level with them, which narrows the chemical potentials' range or fixes them.", "No figures are given for its capture of a hole at a charge of +1, since the atoms' relaxation between the two charges was calculated only in the first supercell, whose k-point can distort them falsely.", "No run was made at a negative charge, since the search stops where PBEsol shows no level of the defect's own for more electrons, so such a state isn't ruled out.", "The remark that a lower form exists rests on a run at a charge of −2, beyond the charges that were calculated here. So a further charge may be stable, but that doesn't show a lower form at any of these."]}, "run_times": {"this_property": ["Our DFT code, r²SCAN single point, 2 runs (10 atoms): 8 s (40 k-points) and 13 s (144 k-points) on 4 vCPUs (AMD EPYC).", "Our DFT code, r²SCAN single point with band energies (10 atoms, 108 k-points, bands at 158 k-points): 12 s on 16 vCPUs (AMD EPYC).", "Our DFT code, r²SCAN single point with band energies, 4 runs (10 atoms): from 11 s (108 k-points, bands at 11 k-points) to 17 s (80 k-points, bands at 4 k-points) on 4 vCPUs (AMD EPYC), summing to 56 s.", "Our DFT code, HSE06 single point with band energies (10 atoms, 60 k-points, bands at 8 k-points): 3.5 min on 16 vCPUs (AMD EPYC).", "Our DFT code, r²SCAN DFPT Γ-point phonons, permittivity and Born charges with their ground state (10 atoms, 108 k-points, further k-points of its own for the field's response): 2.0 min on 16 vCPUs (AMD EPYC).", "Our DFT code, r²SCAN DFPT Γ-point phonons with their ground state (10 atoms, 432 k-points): 2.4 min on 16 vCPUs (AMD EPYC).", "pydefect, finite-size charge corrections, 10 runs: 2 to 4 s each on 4 vCPUs, summing to 31 s.", "Its runs, timed or not, include those on the perfect crystal, and any on an element, but not those behind its hull of competing phases."]}}